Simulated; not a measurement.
{"formula": "La3Rh8Pt", "space_group": "R-3m", "property": "orbital make-up of the electronic states", "method": {"name": "r²SCAN, with Löwdin's projections of the states", "program": "our DFT code", "known_error": "In our tests on 61 crystals, our DFT code and VASP agreed within 0.05 eV on a centre and 1 point on a share nine times in ten, but another choice of orbitals often changes a share by 10 to 60% of itself, and typically moves a centre by 0.1 eV, or by 0.3 for an early metal's d and 0.7 for a metal's p."}, "notes": ["Our DFT code projects the states on free atoms' orbitals, made orthogonal by Löwdin's method, and our own script averages over energy, so counts and shares are approximate.", "A shell's centre is the mean energy of the middle 80% of its filled states, over all its element's atoms, and its marks are the means around their 10% and 90% points. Its count includes its share of the bonds, so a formally empty shell has one too.", "Energies are from the Fermi level, and states are counted down to −12 eV, or −17 for La 5d. A shell may have gaps between its marks, so its centre is a mean and needn't be a level. Weight in a distant band can pull a mark far out, and the centre too.", "Densities of states are of both spins, and are converged to about 5%, except beside narrow peaks and in dips. Those at the Fermi level are averaged over about 0.1 eV, so beside a steep edge they take in its tail.", "The rest of the states lies in shells that aren't named, such as most elements' outer s, or in no orbital, as between the atoms. Most metals' empty p shells aren't projected on, so their neighbours' counts and shares take in part of that weight.", "The d shell of La is wide enough to take in part of the neighbours' states, so its weight in the filled states and at the Fermi level can be too high.", "The f shell of La is empty in the free atom, so its count is mixed in from other states, and its weight in the filled states and at the Fermi level depends much on the projection.", "These states are calculated without spin–orbit coupling, which would split Pt 5d."], "structure": {"cell": {"a": 5.336, "c": 26.588}, "sites": [["La", "3a", 0, 0, 0], ["La", "6c", 0, 0, 0.1371], ["Rh", "6c", 0, 0, 0.3322], ["Rh", "18h", 0.1667, 0.8333, 0.2527], ["Pt", "3b", 0, 0, 0.5]], "relaxed_in": "r²SCAN", "starting_structure": "a calculated one from the Open Quantum Materials Database"}, "values": {"filled_shells": {"La 5d": {"electrons_per_atom": 2.1, "centre_eV": -2.62, "lower_mark_eV": -4.7, "upper_mark_eV": -0.7}, "La 4f": {"electrons_per_atom": 0.2, "centre_eV": -1.81, "lower_mark_eV": -4.0, "upper_mark_eV": -0.4}, "Rh 4d": {"electrons_per_atom": 8.2, "centre_eV": -2.41, "lower_mark_eV": -4.4, "upper_mark_eV": -0.6}, "Pt 5d": {"electrons_per_atom": 8.9, "centre_eV": -3.36, "lower_mark_eV": -4.7, "upper_mark_eV": -1.2}}, "states_at_the_fermi_level_per_eV_per_atom": 0.85, "mean_states_per_eV_per_atom_in_ranges_from_the_fermi_level": {"−1.5 to 0 eV": 1.49, "−0.3 to 0 eV": 1.06, "0 to 0.3 eV": 0.67, "0 to 1.5 eV": 0.63}, "shares_at_the_fermi_level_percent": {"Rh 4d": 75, "La 5d": 9, "Pt 5d": 4, "La 4f": 2, "the rest": 10}, "states_at_the_fermi_level_per_eV_per_atom_of_its_element": {"La 5d": 0.32, "La 4f": 0.052, "Rh 4d": 0.96, "Pt 5d": 0.46}}, "ground_state": {"method": "r²SCAN", "program": "our DFT code", "energy_above_hull_meV_per_atom": 0, "magnetic_order": "none"}, "notes_on_the_results": {"notes": ["Within 1.5 eV of the Fermi level the density of states, per eV and atom and averaged over about 0.1 eV, is highest (1.94) at −0.95 eV. Within 1.5 eV of the Fermi level it is lowest (0.41) at +1.45 eV."]}, "run_times": {"this_property": ["Our DFT code, r²SCAN single point with density of states (12 atoms, 8×8×8 k-mesh, 15×15×15 k-mesh for the density of states): 61 s on 16 vCPUs (AMD EPYC)."]}}